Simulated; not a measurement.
{"material": "amorphous SiO₂/largely crystalline HfO₂ with an oxide layer of 75% Ca and 25% Mg", "family": "dipole layers between amorphous silica and largely crystalline hafnia", "design": {"dopant": "Ca", "codopant": "Mg", "share": 25}, "added_cations_1e14_per_cm2": {"Ca": 5.44, "Mg": 1.81}, "method": "Learned potentials made this structure. NEP89 quenched the two films, and PET-MAD relaxed them, and then, with every mass set to 25 u, melted the middle of the stack at 5000 K, held it at 3200 K for 4.5 ps, cooled it to 1400 K in 9 ps and then to 100 K, and relaxed it. r²SCAN at 500 eV (PAW, Γ point, dipole correction) then relaxed it for up to 12 steps, towards 0.12 eV/Å. Atoms tagged 0 stayed where the potentials put them, and those tagged 2 moved as one body. The undoped stacks' and crystalline oxides' values were calculated beforehand in the DFT code, with the same PAW files. A threshold shift is the vacuum step of a blank, which is the same stack with a layer of HfO₂, less this stack's.", "check_against_measurements": "This method missed its check: for six elements, differences between mean shifts were 0.32 V off, where 0.25 was allowed and predicting no change gives 0.44. That supports a large change's direction, and not its size. The other quantities are unchecked. No measured shift was compared for Ca.", "limits": "There is no silicon channel, gate metal or fixed charge, and the layer was put at the interface by hand. The potentials have no explicit long-range electrostatics. PET-MAD's energies favour large dipoles more than r²SCAN's do, so it probably exaggerates differences between layers. The slab's free faces can set its gap. The melt's height is fixed by an assumed volume for each oxide, which the added thickness mostly repeats.", "note": "This is one small glass. Its step scatters from glass to glass by 0.6 to 1.2 V, depending on the layer, so only the mean of many is a prediction. A state's shares are as the DFT code divides it among the atoms, and another division would give other shares.", "zero_of_the_shifts": "The blank only adds HfO₂ to HfO₂, which should shift nothing, yet its vacuum step lies 0.26 ± 0.05 V from that of the stack with no layer, for an unknown cause. So the zero of these shifts is unsure by about that much, and those from the blank were mostly more negative than the measured ones.", "threshold_shift_of_all_cells_V": {"mean": -0.756, "standard_error": 0.079, "cells": 127, "mean_from_the_stack_with_no_layer": -0.495}, "r2SCAN": {"vacuum_step_hafnia_less_silica_eV": -1.232, "slab_gap_eV": 4.117, "highest_filled_state_shares": {"Si": 0.04, "O": 0.94, "Hf": 0.01, "Mg": 0.0, "Ca": 0.01}, "lowest_empty_state_shares": {"Si": 0.0, "O": 0.49, "Hf": 0.49, "Mg": 0.01, "Ca": 0.01}, "threshold_shift_V": -0.86, "largest_force_left_eV_per_angstrom": 0.103, "dopants": {"Ca": {"effective_coordination_number": 4.7, "oxygen_bond_angstrom": 2.353, "share_of_its_oxygens_on_Si": 0.64, "share_of_its_oxygens_on_Hf": 0.5}, "Mg": {"effective_coordination_number": 4.44, "oxygen_bond_angstrom": 2.047, "share_of_its_oxygens_on_Si": 0.14, "share_of_its_oxygens_on_Hf": 0.86}}, "Si_O_Si_bridges": 41, "oxygens_on_one_Si": 14, "O_O_bonds": 0}, "structure_from_the_learned_potentials": {"cell_angstrom": [10.5, 10.5, 28.0], "elements": "Si O Si Si Si O O O O Si O O Si O O O O O Si O O Si O O Si Si O Si O Si O O O O Si O O Si O Si O O O Si Si O Si Si Si O Si O O O Si O O O O O O O O Si O O O O O Si O O O Hf Hf Hf Hf Hf Hf O Hf O Hf O O O O O Hf Hf O O O O Hf O O O Hf O O O O O Hf O O O O Hf Hf Hf Hf O O O O O O O O Hf O Hf O O O Hf O O O O Hf O O O O Hf O Hf O O Hf O Mg Ca O O Ca O Ca O Ca Mg O O Ca O O Ca", "tags": "1111011000111011111000110010011000100100011110010011110001100100001101111212212111112121222112222111121212112122121122111121122111221122222212221111111111111111", "positions_angstrom": [[9.959, 8.296, 13.645], [6.327, 8.731, 12.0], [5.404, 8.522, 10.668], [2.272, 7.313, 9.352], [8.864, 7.868, 6.17], [10.459, 1.95, 11.796], [1.64, 6.03, 10.162], [5.533, 2.681, 6.507], [7.373, 4.471, 5.867], [2.384, 2.802, 8.723], [6.229, 9.906, 14.416], [9.235, 3.915, 10.162], [4.766, 5.747, 11.423], [10.433, 10.126, 8.398], [5.086, 1.999, 13.082], [9.164, 1.398, 9.645], [8.777, 8.494, 10.188], [3.306, 1.695, 9.51], [7.887, 7.614, 9.24], [9.747, 3.645, 5.218], [7.304, 3.575, 8.311], [9.928, 2.061, 5.598], [5.799, 5.556, 12.58], [3.028, 9.452, 12.867], [4.35, 5.27, 8.627], [6.373, 3.944, 7.018], [2.148, 8.528, 10.452], [0.784, 9.171, 7.386], [3.167, 4.187, 8.508], [7.018, 6.256, 15.639], [0.812, 4.524, 12.248], [6.188, 0.344, 5.489], [8.029, 0.079, 7.334], [1.421, 7.861, 8.072], [1.841, 5.626, 11.745], [2.064, 2.247, 7.26], [4.922, 0.519, 7.841], [6.26, 1.982, 11.938], [10.311, 8.581, 6.249], [8.949, 4.845, 6.0], [3.718, 6.763, 8.707], [0.424, 9.026, 12.456], [9.5, 6.85, 13.277], [8.495, 4.583, 8.876], [4.691, 0.837, 9.465], [1.906, 10.106, 6.703], [2.13, 1.106, 6.126], [10.152, 2.59, 10.353], [5.07, 1.144, 6.341], [5.334, 5.141, 7.359], [7.035, 9.73, 13.012], [4.648, 9.874, 10.19], [5.752, 1.707, 10.376], [7.999, 5.978, 9.539], [7.746, 10.481, 5.728], [3.649, 1.097, 5.543], [9.071, 6.394, 5.495], [5.164, 5.037, 10.009], [7.29, 3.157, 12.27], [9.815, 1.931, 7.228], [0.899, 1.515, 5.128], [7.263, 0.633, 12.245], [9.45, 4.824, 7.557], [9.256, 0.728, 8.166], [8.181, 7.773, 7.655], [7.981, 8.925, 5.288], [3.37, 4.995, 11.93], [8.557, 9.334, 13.506], [8.751, 1.072, 5.011], [1.995, 8.543, 12.107], [6.31, 7.981, 9.456], [1.005, 2.9, 9.537], [0.153, 8.809, 15.036], [7.018, 9.1, 22.56], [4.993, 7.592, 17.577], [8.768, 6.516, 21.461], [5.266, 1.264, 21.458], [3.522, 5.077, 18.844], [5.266, 6.513, 21.462], [3.683, 8.95, 16.995], [7.208, 4.558, 18.789], [1.592, 9.14, 18.541], [0.789, 2.966, 13.557], [5.196, 3.781, 18.775], [1.765, 10.395, 22.929], [8.762, 6.275, 19.339], [0.021, 5.107, 20.982], [1.858, 3.873, 18.031], [0.018, 9.102, 22.561], [1.766, 6.514, 21.465], [0.014, 10.356, 20.976], [1.822, 1.032, 19.432], [9.56, 9.182, 17.594], [3.515, 10.351, 20.974], [0.017, 3.85, 22.563], [7.018, 2.377, 21.171], [1.765, 2.7, 22.986], [5.22, 6.307, 19.272], [0.161, 0.027, 18.808], [0.342, 1.361, 17.239], [1.802, 6.127, 19.422], [8.768, 7.951, 22.988], [0.009, 6.216, 17.284], [5.266, 10.392, 22.931], [6.722, 10.14, 18.957], [0.018, 7.633, 21.17], [5.604, 7.013, 15.697], [8.139, 7.506, 15.638], [8.765, 10.393, 22.935], [3.322, 10.174, 18.728], [8.768, 1.265, 21.46], [3.517, 9.1, 22.559], [0.229, 4.951, 18.816], [1.767, 7.954, 22.989], [5.296, 1.092, 19.315], [7.054, 8.533, 17.707], [7.019, 10.35, 20.975], [3.516, 7.626, 21.173], [5.037, 9.039, 19.153], [7.15, 3.02, 17.265], [4.415, 7.326, 11.149], [5.311, 2.188, 17.51], [0.016, 2.384, 21.168], [2.226, 2.579, 16.386], [8.652, 0.79, 19.179], [7.018, 7.627, 21.171], [8.764, 5.142, 22.932], [7.582, 9.652, 15.91], [6.393, 0.402, 17.058], [8.66, 0.754, 15.73], [5.267, 2.7, 22.985], [3.513, 5.099, 20.979], [8.886, 7.326, 17.604], [9.093, 3.729, 18.727], [7.014, 5.101, 20.977], [3.516, 2.377, 21.171], [5.265, 5.142, 22.935], [3.516, 3.849, 22.562], [8.768, 2.701, 22.988], [1.764, 1.266, 21.457], [4.275, 3.073, 16.045], [5.267, 7.952, 22.985], [7.017, 3.848, 22.56], [1.767, 5.143, 22.941], [8.896, 2.064, 17.512], [3.889, 0.313, 14.223], [3.443, 1.13, 17.288], [9.757, 3.144, 14.585], [4.456, 4.305, 14.079], [7.181, 4.974, 14.732], [7.656, 2.739, 14.578], [1.624, 1.326, 14.771], [8.079, 5.317, 12.447], [0.095, 0.271, 15.536], [7.288, 5.834, 17.256], [2.141, 3.845, 14.793], [9.487, 10.221, 11.233], [1.929, 6.986, 12.626], [3.485, 6.246, 17.286], [1.723, 7.727, 16.718]]}, "structure_after_r2SCAN": {"cell_angstrom": [10.5, 10.5, 28.0], "elements": "Si O Si Si Si O O O O Si O O Si O O O O O Si O O Si O O Si Si O Si O Si O O O O Si O O Si O Si O O O Si Si O Si Si Si O Si O O O Si O O O O O O O O Si O O O O O Si O O O Hf Hf Hf Hf Hf Hf O Hf O Hf O O O O O Hf Hf O O O O Hf O O O Hf O O O O O Hf O O O O Hf Hf Hf Hf O O O O O O O O Hf O Hf O O O Hf O O O O Hf O O O O Hf O Hf O O Hf O Mg Ca O O Ca O Ca O Ca Mg O O Ca O O Ca", "tags": "1111011000111011111000110010011000100100011110010011110001100100001101111212212111112121222112222111121212112122121122111121122111221122222212221111111111111111", "positions_angstrom": [[9.968, 8.081, 13.434], [6.316, 8.597, 11.864], [5.346, 8.449, 10.575], [2.266, 7.286, 9.338], [8.864, 7.868, 6.17], [10.446, 1.9, 11.765], [1.635, 6.008, 10.153], [5.533, 2.681, 6.507], [7.373, 4.471, 5.867], [2.384, 2.802, 8.723], [6.277, 9.703, 14.269], [9.259, 3.93, 10.139], [4.761, 5.699, 11.404], [10.433, 10.126, 8.398], [5.241, 1.888, 12.972], [9.148, 1.407, 9.631], [8.698, 8.507, 10.166], [3.311, 1.694, 9.517], [7.839, 7.599, 9.219], [9.747, 3.645, 5.218], [7.304, 3.575, 8.311], [9.928, 2.061, 5.598], [5.84, 5.474, 12.505], [3.051, 9.395, 12.835], [4.35, 5.27, 8.627], [6.373, 3.944, 7.018], [2.162, 8.503, 10.426], [0.784, 9.171, 7.386], [3.167, 4.187, 8.508], [7.049, 5.899, 15.346], [0.839, 4.454, 12.218], [6.188, 0.344, 5.489], [8.029, 0.079, 7.334], [1.421, 7.861, 8.072], [1.846, 5.576, 11.728], [2.064, 2.247, 7.26], [4.922, 0.519, 7.841], [6.374, 1.847, 11.806], [10.311, 8.581, 6.249], [8.949, 4.845, 6.0], [3.718, 6.763, 8.707], [0.438, 8.959, 12.362], [9.562, 6.66, 12.952], [8.494, 4.582, 8.863], [4.671, 0.795, 9.44], [1.906, 10.106, 6.703], [2.13, 1.106, 6.126], [10.145, 2.584, 10.343], [5.07, 1.144, 6.341], [5.334, 5.141, 7.359], [7.06, 9.559, 12.863], [4.601, 9.822, 10.147], [5.812, 1.608, 10.275], [7.979, 5.967, 9.532], [7.746, 10.481, 5.728], [3.649, 1.097, 5.543], [9.071, 6.394, 5.495], [5.17, 5.006, 9.988], [7.455, 2.98, 12.06], [9.815, 1.931, 7.228], [0.899, 1.515, 5.128], [7.341, 0.47, 12.124], [9.45, 4.824, 7.557], [9.256, 0.728, 8.166], [8.181, 7.773, 7.655], [7.981, 8.925, 5.288], [3.374, 4.947, 11.91], [8.56, 9.095, 13.365], [8.751, 1.072, 5.011], [2.023, 8.496, 12.072], [6.244, 7.913, 9.354], [1.006, 2.883, 9.537], [0.124, 8.512, 14.867], [7.041, 8.648, 22.256], [5.021, 7.175, 17.277], [8.791, 6.064, 21.157], [5.288, 0.812, 21.154], [3.54, 4.668, 18.555], [5.288, 6.061, 21.158], [3.705, 8.522, 16.69], [7.216, 4.173, 18.482], [1.549, 8.731, 18.129], [0.826, 2.875, 13.503], [5.205, 3.365, 18.474], [1.787, 9.943, 22.625], [8.785, 5.886, 19.032], [0.044, 4.655, 20.678], [1.88, 3.474, 17.805], [0.04, 8.651, 22.257], [1.788, 6.062, 21.161], [0.036, 9.904, 20.672], [1.852, 0.577, 19.131], [9.394, 8.865, 17.319], [3.537, 9.9, 20.67], [0.04, 3.398, 22.258], [7.04, 1.925, 20.866], [1.787, 2.249, 22.682], [5.257, 5.879, 18.965], [0.163, -0.369, 18.505], [0.403, 0.984, 16.982], [1.83, 5.729, 19.121], [8.79, 7.5, 22.684], [0.036, 5.866, 16.988], [5.288, 9.941, 22.627], [6.746, 9.696, 18.663], [0.04, 7.181, 20.866], [5.58, 6.534, 15.384], [8.156, 7.143, 15.331], [8.787, 9.941, 22.631], [3.318, 9.725, 18.408], [8.79, 0.813, 21.156], [3.54, 8.648, 22.255], [0.241, 4.584, 18.512], [1.789, 7.502, 22.685], [5.328, 0.652, 19.019], [7.016, 8.104, 17.382], [7.041, 9.898, 20.671], [3.538, 7.174, 20.869], [5.043, 8.615, 18.848], [7.177, 2.668, 16.968], [4.375, 7.264, 11.12], [5.374, 1.77, 17.241], [0.039, 1.932, 20.864], [2.272, 2.217, 16.184], [8.681, 0.425, 18.917], [7.04, 7.175, 20.867], [8.786, 4.69, 22.628], [7.739, 9.335, 15.676], [6.522, 0.047, 16.813], [8.754, 0.477, 15.455], [5.289, 2.249, 22.681], [3.535, 4.648, 20.675], [8.896, 6.936, 17.303], [9.116, 3.363, 18.427], [7.037, 4.649, 20.673], [3.538, 1.926, 20.867], [5.287, 4.69, 22.631], [3.538, 3.397, 22.258], [8.791, 2.249, 22.684], [1.786, 0.814, 21.153], [4.34, 2.578, 15.731], [5.29, 7.5, 22.681], [7.039, 3.396, 22.256], [1.789, 4.692, 22.637], [8.948, 1.716, 17.222], [4.049, 0.226, 14.152], [3.486, 0.7, 16.996], [9.861, 2.96, 14.64], [4.56, 4.149, 14.025], [7.266, 4.623, 14.453], [7.768, 2.455, 14.382], [1.645, 1.136, 14.518], [8.085, 5.158, 12.208], [0.177, 0.006, 15.238], [7.322, 5.466, 16.957], [2.226, 3.654, 14.73], [9.534, 10.197, 11.156], [1.943, 6.942, 12.613], [3.522, 5.806, 16.974], [1.79, 7.29, 16.314]]}, "run_times": ["melt and quench of 2 cells with the learned potential PET-MAD, 64 runs (160 atoms): 1,933 to 5,438 s each on 4 vCPUs (AMD EPYC, Intel Xeon).", "r²SCAN relaxation, 127 runs (160 atoms): 93 to 488 s each on 16 vCPUs (AMD EPYC, Intel Xeon).", "HSE06 single point, 4 runs (160 atoms): 426 to 916 s each on 16 vCPUs (AMD EPYC, Intel Xeon)."]}